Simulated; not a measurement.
{"formula": "PrRhC2", "space_group": "Amm2", "property": "optical response and colour of a metal", "method": {"name": "r²SCAN", "program": "our DFT code", "known_error": "In our tests on 21 metals, its reflectance near 633 nm missed the measured one by 4 percentage points in the median, but by 19 to 28 in copper, TiN and AuAl₂, and in an earlier test by 38 in VN."}, "notes": ["The spectrum is that of independent particles, without local fields or spin–orbit coupling. The free electrons' damping isn't calculated, but taken as 0.1 eV. The transitions between bands are smeared by 0.1 eV, and their lifetimes, which would smooth peaks and dips, are left out.", "A reflectance is a flat surface's at normal incidence, and the colour is that of its mirror reflection in daylight. They and ε are means over polarisations. The film is free-standing and has that mean ε, and the sunlight is AM1.5G. The sphere is far smaller than the wavelength, and a value for a range is a mean over photon energy. The dip is the lowest clear local minimum from 390 to 750 nm, and its place is only rough.", "The 4f electrons of Pr are held in the core, so every transition from or to them is missing.", "The lowest plasmon is taken as the first energy at which ε₁ rises through zero with an ε₂ under 2, or under 5 if that zero is sharp. The strongest peak of energy loss can lie far higher. Over 8 eV ε₁ often grazes zero, so the plasmon can be many eV wide, and another zero could have counted. Its energy hasn't been tested against measurement.", "The remaining notes are on the crystal's structure and ground state.", "The crystal lies 11 meV per atom above another structure of this formula, one built by analogy with a form of PrCoC₂, in space group Cc.", "A real form can lie above another if it is made at high pressure or temperature. DFT can also misrank two forms, as r²SCAN puts rutile above anatase, and hcp Co above bcc.", "Pr is calculated as trivalent, with its 4f electrons held in the core, so their moment and levels are left out. Its PAW file is pslibrary's, regenerated with an added f projector that was set by agreement with VASP."], "values": {"unscreened_plasma_energy_of_free_electrons_eV": 2.34, "least_unscreened_plasma_energy_over_polarisations_eV": 2.13, "polarisation_of_plasmon_and_onset": "along a", "lowest_plasmon_eV": 13.65, "interband_onset_eV": null, "reflectance_percent": {"450 nm": 36, "550 nm": 41, "633 nm": 45, "650 nm": 46}, "permittivity_at_633_nm": {"ε1": 9.1, "ε2": 14}, "dip_in_reflectance": {"wavelength_nm": 400, "reflectance_percent": 35}, "interband_ε2": {"0.5 eV": 3.4, "0.75 eV": 3.4, "1 eV": 6.6, "1.25 eV": 13, "1.5 eV": 13, "2 eV": 14, "3 eV": 9.8, "5 eV": 7.7}, "colour_CIELAB": {"L*": 70, "a*": 3, "b*": 7, "C*": 7}, "sunlight_absorbed_by_an_opaque_piece_percent": 58, "daylight_through_a_10_nm_film_percent": 32, "width_of_hyperbolic_range_eV": 0.0, "absorption_of_a_small_sphere_in_water_um2_per_um3": {"400 to 700 nm": 15, "700 to 1350 nm": 3.3}, "mean_interband_ε2_from_800_to_2500_nm": 7.9}, "structure": {"cell": {"a": 3.773, "b": 4.704, "c": 6.621}, "sites": [["Pr", "2a", 0, 0, 0], ["Rh", "2b", 0.5, 0, 0.3767], ["C", "4e", 0.5, 0.1427, 0.6853]], "relaxed_in": "r²SCAN", "starting_structure": "a calculated one from the Materials Project"}, "ground_state": {"method": "r²SCAN", "program": "our DFT code", "energy_above_hull_meV_per_atom": 11, "magnetic_order_without_4f_moments": "none"}, "notes_on_the_results": {"notes": ["The free electrons' plasma energy is 2.34 eV (2.6 along a, 2.3 along b and 2.1 along c). The plasmon is given for light polarised along a, where the crystal conducts best. That polarisation's ε₁ first rises through zero at 0.60 eV, but with an ε₂ of 7.3 that is too damped to count as a plasmon. The lowest zero that is sharp, or has little loss, is the plasmon at 13.65 eV.", "Up to 8 eV, the mean ε₂ of the transitions between bands has local peaks of 16 at 1.8 eV and 11 at 3.5 eV. For light polarised along a, the ε₂ of the transitions between bands is already over 1 at 0.3 eV, the lowest energy that is looked at, so no onset is given. A clear window, in which it stays under 1 just above the plasmon, is looked for only where the plasmon lies under 5 eV.", "At 633 nm, by axis, ε is −1.2 + 8.2i along a, 17 + 17i along b and 12 + 17i along c. Depending on the polarisation, it reflects 42% along a, 47% along b and 46% along c, a contrast of 4 points by the unrounded values.", "Between 0.5 and 5 eV, a small sphere of it in water absorbs with its most prominent peak at 0.54 eV, where its cross-section for each volume is 7.8 μm² per μm³ and ε is −1.5 + 5.7i for the polarisation that absorbs most. By 5 eV that cross-section has risen further, to 36. The sphere's plasmon needs ε₁ near −3.5 and a small ε₂.", "From 5.90 eV to 8 eV, the highest that is looked at, ε₁ is negative for one polarisation and positive for another, and that is the widest of several such stretches. But to count as hyperbolic it has to be larger in size than ε₂ in both, and no such range is 0.05 eV wide. Within that stretch it comes nearest at 7.84 eV, where ε is 1.3 + 4.8i along a, −0.28 + 5.8i along b and −1.8 + 5.1i along c."]}, "run_times": {"this_property": ["Our DFT code, r²SCAN single point with independent-particle optics (4 atoms, 972 k-points, 29 empty bands): 2.6 min on 4 vCPUs (AMD EPYC)."]}}